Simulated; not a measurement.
{"formula": "La4Ag3Ga", "space_group": "P4/mmm", "property": "plasma frequency and Fermi velocity", "method": {"name": "r²SCAN", "program": "The DFT code and BoltzTraP2 26.3.1", "known_error": "In our tests on 28 metals, its plasma frequencies missed the measured ones by 13% in the median and were mostly too high, most of all in the magnets Fe and FeSn, at 1.7 and 2.6 times the measured."}, "notes": ["BoltzTraP2 interpolated the bands from 598 irreducible k-points. The sums over the Fermi surface are at 300 K, without spin–orbit coupling. The plasma frequency is Drude's, unscreened. All electrons are taken to have one mean free path λ, which isn't calculated. Correlations that make electrons heavier are left out.", "These are the figures of the magnetic order that is given, and can change much with that order."], "caution": "The crystal's structure or ground state is in some doubt; see the notes after the results.", "values": {"plasma_frequency_eV": 3.41, "rms_fermi_velocity_1e5_m_per_s": 4.25, "resistivity_times_mean_free_path_1e-16_ohm_m2": 19.8, "lowest_plasma_frequency_eV": 2.48, "highest_plasma_frequency_eV": 3.8, "resistivity_times_mean_free_path_along_best_axis_1e-16_ohm_m2": 16.5, "resistivity_times_mean_free_path_along_worst_axis_1e-16_ohm_m2": 33.4, "spin_polarisation_of_current_percent": -12}, "structure": {"cell": {"a": 3.784, "c": 15.386}, "sites": [["La", "2g", 0, 0, 0.1264], ["La", "2g", 0, 0, 0.3798], ["Ag", "1c", 0.5, 0.5, 0], ["Ag", "2h", 0.5, 0.5, 0.2489], ["Ga", "1d", 0.5, 0.5, 0.5]], "relaxed_in": "r²SCAN", "starting_structure": "a calculated one from the Alexandria database"}, "ground_state": {"method": "r²SCAN", "program": "dft", "energy_above_hull_meV_per_atom": 18, "magnetic_order": "ferromagnetic", "kind_of_order_is_decided_in_this_method": false}, "notes_on_the_results": {"notes": ["The plasma frequency is 3.80 eV in the ab plane and 2.48 along c, with a root mean square of 3.41.", "The resistivity times λ is 16.5 × 10⁻¹⁶ Ω m² in the ab plane and 33.4 along c, with a harmonic mean of 19.8.", "The mean plasma frequency is 2.27 eV for the majority spin and 2.55 eV for the minority spin, which add in squares. In these sums the two spins have 0.37 and 0.31 states per eV and atom, with root-mean-square velocities of 3.83 and 4.72 × 10⁵ m/s. With one relaxation time, the current's spin polarisation is 12%, in favour of the minority spin.", "The remaining notes are on the crystal's structure and ground state.", "The magnetic order is undecided, since the lowest states are too close to rank with confidence. DFT often gives a metal weak moments that the real one lacks, so this one's may not be real."]}, "run_times": {"this_property": ["r²SCAN single point with band energies, 7 runs (8 atoms, 392 k-points, spin-polarised): from 20 s (bands at 98 k-points) to 57 s (bands at 320 k-points) on 16 vCPUs (AMD EPYC), summing to 4.7 min.", "BoltzTraP2, band interpolation and Boltzmann transport, 4 runs (8 atoms): from 3 s (16 bands, 45 irreducible k-points) to 8 s (18 bands, 598 irreducible k-points) on 4 vCPUs (AMD EPYC), summing to 21 s.", "Together these used 77 vCPU-minutes."]}}